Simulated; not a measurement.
{"formula": "AgRu2(P2O7)2", "space_group": "P-1", "property": "magnetic ground state among collinear orders", "method": {"name": "r²SCAN", "program": "dft", "known_error": "On oxides and halides that come out as metals without a U in our tests, it told rightly whether a magnet has a net moment or is an antiferromagnet in 25 of 44, and gave moments to 32 of 38 that have no magnetic order."}, "notes": ["The moments are spins alone, and a site's is that within a sphere whose radius is about 0.4 of its atom's shortest bond. That holds only a third to three quarters of a 4d or 5d ion's spin.", "A label such as Ru1 counts that element's sites, in the structure's order.", "Without a U, r²SCAN can turn an insulating oxide or halide with moments into a metal.", "r²SCAN can give a metal moments that are too large, or that the real one lacks, and can choose the wrong order."], "caution": "Some of these results are doubtful; see the notes after them.", "structure": {"cell": {"a": 4.803, "b": 6.995, "c": 8.002, "alpha": 91.08, "beta": 92.59, "gamma": 105.76}, "sites": [["Ag", "1a", 0, 0, 0], ["Ru", "1b", 0, 0, 0.5], ["Ru", "1e", 0.5, 0.5, 0], ["P", "2i", 0.0216, 0.6267, 0.7547], ["P", "2i", 0.3821, 0.7643, 0.3016], ["O", "2i", 0.1343, 0.3265, 0.0913], ["O", "2i", 0.1183, 0.8035, 0.6475], ["O", "2i", 0.184, 0.9024, 0.3047], ["O", "2i", 0.2038, 0.5453, 0.3524], ["O", "2i", 0.2787, 0.5482, 0.801], ["O", "2i", 0.3722, 0.1904, 0.5652], ["O", "2i", 0.4707, 0.7526, 0.1212]], "relaxed_in": "r²SCAN", "starting_structure": "a calculated one from the Open Quantum Materials Database"}, "values": {"magnetic_order": "ferromagnetic", "kind_of_order_is_decided_in_this_method": true, "net_moment_μB_per_formula_unit": 3.0, "magnetisation_T": 0.14, "site_moments_μB": {"Ru1": 0.9, "Ru2": 0.85, "O5": 0.05, "O6": 0.07}, "spin_polarisation_at_fermi_level_percent": -100, "whole_band_gap_of_the_insulating_spin_eV": 2.29, "list_of_orders": [{"order": "parallel spins", "energy_meV_per_magnetic_atom": 0}, {"order": "spins opposed in none of the Ru1–Ru1 pairs at 4.80 Å, none of the Ru1–Ru2 pairs at 5.30 Å and all at 5.55 Å", "energy_meV_per_magnetic_atom": 4.8}, {"order": "spins opposed in none of the Ru1–Ru1 pairs at 4.80 Å, half of the Ru1–Ru2 pairs at 5.30 Å and half at 5.55 Å", "energy_meV_per_magnetic_atom": 6.5}, {"order": "spins opposed in all of the Ru1–Ru1 pairs at 4.80 Å, none of the Ru1–Ru2 pairs at 5.30 Å and all at 5.55 Å", "energy_meV_per_magnetic_atom": 17.9}]}, "ground_state": {"method": "r²SCAN", "program": "dft", "energy_above_hull_meV_per_atom": 0}, "notes_on_the_results": {"notes": ["By their coarse meshes of k-points, the list's energies can be several meV off.", "The polarisation is averaged over about 0.1 eV, and is negative since it favours the minority spin.", "This is the lowest state found from 14 collinear starts. The list's distances and energies, per Ru, are from rougher runs with fewer k-points, on the structure relaxed from parallel spins. With the full k-points, and relaxed only where that promised a gain, the best other state lies 4.7 meV per Ru higher. The list leaves out further states, from +8.4 up.", "It is a half-metal, with its gap in the majority spin.", "The ground state leaves out spin–orbit coupling, which is strong on Ru, and can change or remove the moments, and with them the order and any gap."]}}